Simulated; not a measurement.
{"formula": "Cu3B7O13Br", "space_group": "F-43c", "property": "lattice thermal conductivity", "of": {"temperature_K": 300}, "method": {"name": "the phonons' Boltzmann equation with three-phonon, four-phonon and isotope scattering but none by spins, and wave-like tunnelling between branches, on forces from r²SCAN", "program": "The DFT code, phono3py 4.13 and FourPhonon 1.3, with our own scripts for the force constants", "known_error": "In our test of r²SCAN near 300 K on 7 crystals with such strongly damped phonons, it was typically a factor of 1.4 from the measured value, and mostly too low. None of those was a metal or a magnet, or held hydrogen."}, "notes": ["The conductivity is a mean over directions, for the perfect lattice as it is at 0 K, whether or not that survives to this temperature.", "The force constants were fitted to the forces in 30 randomly displaced supercells, with Born charges found by perturbation theory with PBEsol+U, on the crystal as relaxed in that, with a U of 7 eV on Cu.", "The strongest bonds set the cubic forces' share, which says little of a loosely held atom.", "The carriers' medians are weighted by the heat that each mode carries, and that of the free path needn't be the product of the other two. These medians follow whichever modes still carry the heat, so more scattering can raise them.", "Branches are counted from the lowest at each wavevector.", "The phonons' mesh has 125 wavevectors, and a listed mode's share of the heat is that of all its equivalent wavevectors together. The modes nearest Γ also stand for the longer waves that the mesh misses, so their shares, and those of the lowest frequencies, depend on the mesh.", "Tunnelling between branches is in the conductivity, and is left out of the shares of the heat and of the medians.", "The heat capacity and the diffusivity too are the vibrations' alone.", "Wavevectors q are in the reciprocal axes of the conventional cell.", "The remaining notes are on the crystal's structure and ground state.", "r²SCAN can choose the wrong magnetic order, or give one to a crystal that really has none."], "caution": "Some of these results are doubtful; see the notes after them.", "values": {"conductivity_W_per_m_K": 2.2, "isotopically_pure_conductivity_W_per_m_K": 2.2, "conductivity_in_100_nm_grains_W_per_m_K": 2.1, "frequency_below_which_heat_is_carried_in_100_nm_grains_cm-1": {"50%": 126, "90%": 702}, "percent_of_heat_by_the_lowest_three_branches_in_100_nm_grains": 17, "lattice_thermal_diffusivity_mm2_per_s": 0.86, "isochoric_heat_capacity_MJ_per_m3_K": 2.55, "heat_carriers": {"median_free_path_nm": 2.8, "median_speed_km_per_s": 3.0, "median_lifetime_ps": 1.2, "percent_of_heat_capacity_that_carries_half_the_heat": 2.6}, "frequency_below_which_heat_is_carried_cm-1": {"50%": 96, "90%": 681}, "percent_of_heat_by_frequency_cm-1": {"0 to 100": 51, "100 to 200": 18, "200 to 300": 10, "300 to 400": 2, "400 to 500": 2, "500 to 600": 4, "600 to 700": 3, "700 to 800": 4, "800 to 900": 3, "over 900": 3}, "percent_of_heat_by_branch": {"1": 1, "2": 2, "3": 15, "4": 14, "5": 1, "6": 7, "7 to 144": 60}, "modes_that_carry_the_most_heat": [{"branch": 3, "at": "q = (1/5, 1/5, 1/5)", "equivalent_wavevectors": 8, "frequency_cm-1": 47, "speed_km_per_s": 4.0, "lifetime_ps": 5.0, "percent_of_heat": 7.3}, {"branch": 4, "at": "q = (1/5, 1/5, 1/5)", "equivalent_wavevectors": 8, "frequency_cm-1": 47, "speed_km_per_s": 4.0, "lifetime_ps": 5.0, "percent_of_heat": 7.3}, {"branch": 4, "at": "q = (2/5, 0, 0)", "equivalent_wavevectors": 6, "frequency_cm-1": 52, "speed_km_per_s": 4.4, "lifetime_ps": 4.8, "percent_of_heat": 5.8}, {"branch": 3, "at": "q = (2/5, 0, 0)", "equivalent_wavevectors": 6, "frequency_cm-1": 52, "speed_km_per_s": 4.4, "lifetime_ps": 4.8, "percent_of_heat": 5.8}, {"branch": 6, "at": "q = (2/5, 2/5, 0)", "equivalent_wavevectors": 12, "frequency_cm-1": 73, "speed_km_per_s": 4.0, "lifetime_ps": 3.2, "percent_of_heat": 5.4}, {"branch": 8, "at": "q = (1/5, 1/5, 1/5)", "equivalent_wavevectors": 8, "frequency_cm-1": 77, "speed_km_per_s": 6.0, "lifetime_ps": 1.2, "percent_of_heat": 3.9}, {"branch": 20, "at": "q = (4/5, 2/5, 0)", "equivalent_wavevectors": 24, "frequency_cm-1": 187, "speed_km_per_s": 3.2, "lifetime_ps": 1.3, "percent_of_heat": 2.1}, {"branch": 15, "at": "q = (2/5, 2/5, 0)", "equivalent_wavevectors": 12, "frequency_cm-1": 155, "speed_km_per_s": 5.7, "lifetime_ps": 0.72, "percent_of_heat": 1.9}], "heat_capacity_weighted_anharmonic_linewidth_percent_of_frequency": 7.8, "cubic_forces_at_classical_thermal_displacements_percent_of_harmonic": 10, "four_phonon_percent_of_heat_carrying_phonons_scattering": 9, "tunnelling_percent_of_conductivity": 42}, "structure": {"cell": {"a": 11.952}, "sites": [["Cu", "24c", 0, 0.25, 0.25], ["B", "24d", 0.25, 0, 0], ["B", "32e", 0.081, 0.081, 0.081], ["O", "8a", 0, 0, 0], ["O", "96h", 0.0172, 0.0991, 0.1803], ["Br", "8b", 0.25, 0.25, 0.25]], "relaxed_in": "r²SCAN", "starting_structure": "a measured one from the Crystallography Open Database"}, "ground_state": {"method": "r²SCAN", "program": "dft", "energy_above_hull_meV_per_atom": 0, "magnetic_order": "antiferromagnetic"}, "notes_on_the_results": {"notes": ["The forces are those of the antiferromagnetic state that was calculated, at 0 K. Its spins then have less symmetry than the crystal, so the fit averages the force constants over their domains, and misses the harmonic forces by 0.8%. Heat that the spins carry is left out, and so is their scattering of phonons. That scattering would lower the lattice's part, above all where the spins are disordered. In our test at 300 K, MnF₂, MnO and MnTe, and NiO and Fe₂O₃ with a U, came out at 0.7 to 1.4 times their measured conductivities, but Cr₂O₃ at 3.4 times.", "The conductivity would be 10% higher without four-phonon scattering, and 1% lower in the relaxation-time approximation.", "Our own correction for the longest sound waves, which phono3py's mesh samples poorly, gives 8% of the conductivity.", "The grains' walls are taken to scatter every phonon. The conductivity in grains includes 0.93 W/(m K) of tunnelling, which was calculated again with the walls' scattering added to the modes' widths.", "Tunnelling isn't calculated again for the mean values without four-phonon scattering and with one isotope of each element, but is held at 0.93 W/(m K).", "By the fitted force constants, the lowest optical mode at Γ is 22 cm⁻¹, with 72% of its kinetic energy on Cu and 26% on Br; and the lowest mode of the waves that double the cell, at X, is 30 cm⁻¹, moving the atoms mostly across the wavevector, with 75% of its kinetic energy on Cu and 23% on Br. Under 40 cm⁻¹ the fit can be off by tens of cm⁻¹, and can hide a weak instability. A mode can be low because its atoms are heavy, so these shares needn't show which atom is held most loosely.", "At 300 K its phonons are strongly damped. Heat then also shifts their frequencies, which is left out, and can change the value by a third or more.", "A separate calculation of its harmonic spectrum, by frozen waves, found no imaginary mode at its own wavevectors.", "The remaining notes are on the crystal's structure and ground state.", "Without a U, the gap in r²SCAN of a compound with moments on an open d shell can be several times too narrow."]}, "run_times": {"this_property": ["Drawing of randomly displaced supercells: 4 s on 4 vCPUs (AMD EPYC).", "r²SCAN single point, 34 runs (spin-polarised): from 27 s (144 atoms, 4 k-points) to 4.3 min (240 atoms, 12 k-points) on 16 vCPUs (AMD EPYC), summing to 46 min.", "PBEsol+U single point, 2 runs (48 atoms, 3×3×3 k-mesh, spin-polarised): 36 to 42 s each on 4 vCPUs (AMD EPYC).", "PBEsol+U search for the lowest filling of the orbitals (48 atoms, 2×2×2 k-mesh, spin-polarised, light settings): 52 s on 16 vCPUs (AMD EPYC).", "PBEsol+U relaxation, 2 runs (48 atoms, spin-polarised): 28 s (3×3×3 k-mesh, 6 steps) and 54 s (5×5×5 k-mesh, 2 steps) on 16 vCPUs (AMD EPYC).", "PBEsol+U single point with band energies, 2 runs (48 atoms, 5×5×5 k-mesh, spin-polarised): 57 s (bands at 25 k-points) and 75 s (bands at 43 k-points) on 16 vCPUs (AMD EPYC).", "PBEsol+U DFPT permittivity and Born charges with their ground state (48 atoms, 4×4×4 k-mesh, further k-points of its own for the field's response, spin-polarised): 2.1 min on 16 vCPUs (AMD EPYC).", "phono3py and FourPhonon, phonon Boltzmann transport with three-phonon scattering and randomly sampled four-phonon processes, after a fit of force constants to given forces (48 atoms, 125 three-phonon q-points): 3.6 min on 16 vCPUs (AMD EPYC).", "Together these used 15 vCPU-hours."]}}